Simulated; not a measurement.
{"formula": "C12H7BrN2O2S", "space_group": "P-1", "property": "band gap", "method": {"name": "HSE06, without phonons or spin–orbit coupling, but for the values that name the coupling", "program": "dft", "known_error": ""}, "notes": ["HSE06's band edges were sought on its k-mesh, at points where the ground state's bands lie at or near their edges, and where its own levels pointed to a narrower gap. So a place that symmetry doesn't fix is usually taken from those bands, and is only rough.", "Coordinates of k are in the reciprocal axes of the conventional cell."], "structure": {"cell": {"a": 7.246, "b": 8.568, "c": 9.646, "alpha": 108.58, "beta": 93.43, "gamma": 96.13}, "sites": [["C", "2i", 0.0792, 0.3697, 0.0996], ["C", "2i", 0.1506, 0.833, 0.9729], ["C", "2i", 0.1541, 0.1017, 0.3419], ["C", "2i", 0.1655, 0.9469, 0.3592], ["C", "2i", 0.2193, 0.7409, 0.8484], ["C", "2i", 0.2259, 0.2492, 0.4529], ["C", "2i", 0.2477, 0.9466, 0.492], ["C", "2i", 0.2782, 0.8066, 0.5459], ["C", "2i", 0.3093, 0.2469, 0.5865], ["C", "2i", 0.3164, 0.0942, 0.6043], ["C", "2i", 0.3873, 0.0524, 0.7337], ["C", "2i", 0.395, 0.7841, 0.7873], ["H", "2i", 0.0863, 0.107, 0.2404], ["H", "2i", 0.1102, 0.8327, 0.2722], ["H", "2i", 0.2225, 0.9494, 0.0472], ["H", "2i", 0.2155, 0.3675, 0.4366], ["H", "2i", 0.3662, 0.3603, 0.6736], ["H", "2i", 0.455, 0.6738, 0.7265], ["H", "2i", 0.4966, 0.8605, 0.8779], ["O", "2i", 0.2408, 0.6579, 0.4846], ["O", "2i", 0.4525, 0.1428, 0.8548], ["N", "2i", 0.0184, 0.2298, 0.9973], ["N", "2i", 0.3628, 0.8788, 0.6892], ["S", "2i", 0.0621, 0.5663, 0.761], ["Br", "2i", 0.2999, 0.5047, 0.099]], "relaxed_in": "r²SCAN+rVV10", "starting_structure": "a measured one from the Crystallography Open Database"}, "values": {"band_gap_eV": 3.3, "gap_type": "indirect", "valence_top_at": "zone-boundary point k = (0.5, −0.5, 0)", "conduction_bottom_at": "zone-boundary point k = (0, 0.5, 0)", "least_direct_gap_eV": 3.37, "least_direct_gap_at": "near k = (−0.19, 0.46, 0.15)", "band_gap_with_spin_orbit_eV": 3.29}, "ground_state": {"method": "r²SCAN+rVV10", "program": "dft", "energy_above_hull_meV_per_atom": 292, "band_gap_eV": 2.5, "magnetic_order": "none"}, "notes_on_the_results": {"notes": ["The gap with spin–orbit coupling is HSE06's, less the 0.01 eV that the coupling takes from the gap in r²SCAN on this structure."]}, "run_times": {"this_property": ["HSE06 single point with band energies (50 atoms, 24 k-points, bands at 5 k-points): 70 s on 32 vCPUs (Intel Xeon).", "r²SCAN single point, 2 runs (50 atoms): 11 s (75 k-points) and 18 s (24 k-points) on 16 vCPUs.", "r²SCAN single point with band energies, 2 runs (50 atoms, 24 k-points): 16 s (bands at 86 k-points) and 22 s (bands at 45 k-points) on 16 vCPUs.", "r²SCAN+SOC single point with band energies (50 atoms, 24 k-points, with a search for the band edges over many further k-points): 24 s on 16 vCPUs (AMD EPYC).", "Together these used 62 vCPU-minutes.", "Of these, the runs added for a study of the band edges with spin–orbit coupling (methods run: r²SCAN, r²SCAN+SOC) used 24 vCPU-minutes.", "A calculation may also rest on runs that weren't added for it."]}}